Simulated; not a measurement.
{"formula": "Mg2TeSe", "space_group": "P3m1", "property": "point defect", "of": {"defect": "Li on Mg's site", "site": ["Mg", "1a", 0, 0, 0]}, "method": {"name": "DD-RSH-CAM supercell at one k-point, with the atoms held where r²SCAN+rVV10 left them after a search in PBEsol, and corrected for its size", "program": "VASP 6.6.1, with our DFT code for the band gap and the permittivities, and pydefect 0.10.1 for the correction", "known_error": "Four deep acceptors' levels were 0.4 to 1.2 eV deeper than measured."}, "notes": ["Charges from +3 to −1 were calculated, in a supercell of 48 atoms whose images lie 11.3 Å apart. There, at one mean-value k-point, away from Γ, VASP relaxed 16 defect structures with PBEsol, and then, with r²SCAN+rVV10, the best at each charge that the defect held. A relaxation stops, often at its first step in the second functional, once it is predicted to gain under 4 meV more in the first or 8 meV in the second, and that gain is counted. One that runs out of steps may have up to 50 meV left. The size correction (after Kumagai and Oba) uses a static permittivity of 7.0 to 7.5 by axis. Of two sites it is on the one that is lowest at a charge of −1, by 0.12 eV in PBEsol. Its other charges were started only there, and on another site its levels may differ.", "VASP then ran DD-RSH-CAM on four of the defect's structures and on the perfect cell, with the atoms held. Those are the states that were stable in r²SCAN or might become so, and the hybrid hasn't tested any other charge. The valence-band top is the perfect cell's highest level, moved by r²SCAN's step from its k-point to the true top, and the gap of 3.4 eV is DD-RSH-CAM's by our DFT code. These values leave out spin–orbit coupling, which narrows the ground state's gap by 0.26 eV. DD-RSH-CAM's share of exact exchange falls from 100% at short range to 21% at long range, which is the inverse of the crystal's electronic permittivity, and is half way between at 0.4 Å.", "This Li has no valence electron left to give once the defect's charge is −1, so at +1 the further holes are on the host's atoms. Only the nearest neighbours are listed, so longer bonds may be left out.", "The remaining notes are on the crystal's structure and ground state.", "The gap in r²SCAN+rVV10 is typically 20 to 30% too narrow, by our tests.", "With spin–orbit coupling a gap in r²SCAN+rVV10 is usually too narrow, so it needn't be nearer the real one than the gap without."], "caution": "Some of these results are doubtful; see the notes after them.", "values": {"host_band_gap_eV": 3.39, "stable_charges": [1, 0, -1], "further_charges_may_be_stable": true, "transition_levels": [{"charges": "+1/0", "above_valence_band_eV": 0.11, "below_conduction_band_eV": 3.27}, {"charges": "0/-1", "above_valence_band_eV": 0.52, "below_conduction_band_eV": 2.86}]}, "structure": {"cell": {"a": 4.38, "c": 7.116}, "sites": [["Mg", "1a", 0, 0, 0], ["Mg", "1b", "1/3", "2/3", 0.4598], ["Te", "1a", 0, 0, 0.6073], ["Se", "1b", "1/3", "2/3", 0.0989]], "relaxed_in": "r²SCAN+rVV10", "starting_structure": "a calculated one from the Alexandria database"}, "ground_state": {"method": "r²SCAN+rVV10", "program": "our DFT code", "energy_above_hull_meV_per_atom": 35, "magnetic_order": "none"}, "notes_on_the_results": {"notes": ["As the Fermi level rises through the gap, the defect's charge goes from +1 to 0, then −1. (+1/0) lies 0.11 eV above the valence-band top and 3.27 eV below the conduction-band bottom. (0/−1) lies 0.52 eV above the valence-band top and 2.86 eV below the conduction-band bottom.", "Counting from the valence-band top, the study from r²SCAN+rVV10's energies, in HSE06's gap of 2.7 eV, has (0/−1) at 0.54 eV. That puts (0/−1) 2.12 eV below HSE06's conduction-band bottom. That study's energy at a charge of 0 isn't plain r²SCAN's, whose self-interaction tends to spread a carrier. The trapped hole's energy is taken from its orbital, as calculated in the same structure without that carrier.", "At a charge of −1, it has 3 Se at 2.63 Å and 1 Te at 2.78 Å, where Mg had 3 Se at 2.63 Å and 1 Te at 2.79 Å. At a charge of 0, with one unpaired electron and 43% of the atoms' spin on one Te, it has 3 Se at 2.59 to 2.66 Å and 1 Te at 2.88 Å, where Mg had 3 Se at 2.63 Å and 1 Te at 2.79 Å. At a charge of +1, it has 3 Se at 2.46 to 2.62 Å and 1 Te at 2.65 Å, where Mg had 3 Se at 2.63 Å and 1 Te at 2.79 Å, and lies 0.5 Å off the site, and 2 Se atoms have moved 1.1 Å off their sites, and two Se have formed a bond of 2.42 Å.", "With self-interaction taken out, the study in r²SCAN traps a hole 0.54 eV from the valence-band top, at a charge of 0. Methods can differ by half an eV or more on such a carrier, even on one structure.", "No starting structure put a second hole into the first one's distortion, so a state with two may lie lower than any here, which would deepen its level or add one.", "The level (+1/0) lies so near the valence-band top that the charge +1 may not be stable.", "The remaining notes are on the crystal's structure and ground state.", "Another structure of this formula, one from Alexandria in space group I-42d, lies 12 meV per atom below the crystal."]}, "run_times": {"this_property": ["Our DFT code, r²SCAN DFPT permittivity and Born charges with their ground state (4 atoms, 144 k-points, further k-points of its own for the field's response): 37 s on 4 vCPUs (AMD EPYC).", "Our DFT code, RPA@r²SCAN dielectric matrix at one q-point with its ground state (4 atoms, 9 k-points, 1,061 empty bands, 150 eV screening cutoff): 17 s on 16 vCPUs (AMD EPYC).", "Our DFT code, DD-RSH-CAM single point (4 atoms, 108 k-points): 19 s on 16 vCPUs (Intel Xeon).", "Our DFT code, r²SCAN single point, 2 runs (4 atoms): 6 s (108 k-points) and 11 s (450 k-points) on 4 vCPUs (AMD EPYC).", "Our DFT code, r²SCAN single point with band energies, 2 runs (4 atoms, 108 k-points): 6 s (bands at 7 k-points) and 11 s (bands at 68 k-points) on 4 vCPUs (AMD EPYC).", "Our DFT code, HSE06 single point (4 atoms, 108 k-points): 12 s on 16 vCPUs (AMD EPYC).", "Our DFT code, r²SCAN single point with band energies (4 atoms, 196 k-points, bands at 4 k-points): 8 s on 4 vCPUs (Intel Xeon).", "Our DFT code, r²SCAN DFPT Γ-point phonons, permittivity and Born charges with their ground state (4 atoms, 144 k-points, further k-points of its own for the field's response): 42 s on 4 vCPUs (AMD EPYC).", "pydefect, finite-size charge corrections, 23 runs: 2 to 4 s each on 4 vCPUs, summing to 49 s.", "Its runs, timed or not, include those on the perfect crystal, and the semilocal search for the defect's structures."]}}